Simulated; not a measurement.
{"material": "amorphous SiO₂/largely crystalline HfO₂ with an oxide layer of 50% Mg and 50% V, at 3.6×10¹⁴ cations/cm²", "family": "thinner and thicker dipole layers between amorphous silica and largely crystalline hafnia", "design": {"dopant": "V", "codopant": "Mg", "share": 50, "cations": 4}, "added_cations_1e14_per_cm2": {"Mg": 1.81, "V": 1.81}, "method": "Learned potentials made this structure. NEP89 quenched the two films, and PET-MAD relaxed them, and then, with every mass set to 25 u, melted the middle of the stack at 5000 K, held it at 3200 K for 4.5 ps, cooled it to 1400 K in 9 ps and then to 100 K, and relaxed it. r²SCAN at 500 eV (PAW, Γ point, dipole correction) then relaxed it for up to 12 steps, towards 0.12 eV/Å. Atoms tagged 0 stayed where the potentials put them, and those tagged 2 moved as one body. The undoped stacks' and crystalline oxides' values were calculated beforehand in the DFT code, with the same PAW files. A threshold shift is the vacuum step of a blank, which is the same stack with a layer of HfO₂, less this stack's. The blank's layer has as many cations as this one. What HSE06 adds to the blank is taken from a blank with eight. No cell was tested for whether bonds still join the silica to the hafnia.", "check_against_measurements": "At this dose the method failed its check. With La, Al and Y, mean shifts from the blank were 0.165 V off, where predicting no shift gives 0.166, though the three came out in the measured order. From the stack with no layer, which wasn't the check's zero, they were 0.05 V off. The measured values were interpolated or scaled from other doses, and the other elements and quantities are unchecked at this one. Measured with Mg alone, in other stacks: −0.2 V (Ritzenthaler et al., ICICDT 2015) and −0.5 V (Sato et al., VLSI Symposium 2008), both at unknown doses. No measured shift was compared for V.", "limits": "There is no silicon channel, gate metal or fixed charge, and the layer was put at the interface by hand. The potentials have no explicit long-range electrostatics. PET-MAD's energies favour large dipoles more than r²SCAN's do, so it probably exaggerates differences between layers. The slab's free faces can set its gap. The melt's height is fixed by an assumed volume for each oxide, which the added thickness mostly repeats.", "note": "This is one small glass. Its step scatters from glass to glass by 0.6 to 1.2 V, depending on the layer, so only the mean of many is a prediction. A state's shares are as the DFT code divides it among the atoms, and another division would give other shares.", "zero_of_the_shifts": "The blank only adds HfO₂ to HfO₂, which should shift nothing, yet its vacuum step lies 0.21 ± 0.05 V from that of the stack with no layer, for an unknown cause. So the zero of these shifts is unsure by about that much, and those from the blank were mostly more negative than the measured ones. This layer's mean shift is negative from the blank and positive from the stack with no layer, so the calculation doesn't show which way it moves a threshold.", "threshold_shift_of_all_cells_V": {"mean": -0.188, "standard_error": 0.069, "cells": 125, "mean_from_the_stack_with_no_layer": 0.022}, "r2SCAN": {"vacuum_step_hafnia_less_silica_eV": -0.155, "slab_gap_eV": 2.111, "highest_filled_state_shares": {"O": 0.96, "Si": 0.0, "Hf": 0.04, "Mg": 0.0, "V": 0.0}, "lowest_empty_state_shares": {"O": 0.26, "Si": 0.01, "Hf": 0.01, "Mg": 0.01, "V": 0.71}, "threshold_shift_V": -0.509, "largest_force_left_eV_per_angstrom": 0.062, "dopants": {"Mg": {"effective_coordination_number": 4.36, "oxygen_bond_angstrom": 2.076, "share_of_its_oxygens_on_Si": 0.2, "share_of_its_oxygens_on_Hf": 0.8}, "V": {"effective_coordination_number": 3.67, "oxygen_bond_angstrom": 1.697, "share_of_its_oxygens_on_Si": 0.38, "share_of_its_oxygens_on_Hf": 0.5}}, "Si_O_Si_bridges": 44, "oxygens_on_one_Si": 8, "O_O_bonds": 0}, "structure_from_the_learned_potentials": {"cell_angstrom": [10.5, 10.5, 28.0], "elements": "O O O O O O O O O Si O O Si Si O Si Si Si O O O O O O O Si O O O O O Si O O O O O O O O O O Si Si Si O Si O O O Si O O O Si Si O O Si Si Si O Si O Si Si O O Si O Si Si O Hf O O Hf Hf Hf O O Hf Hf O O O O Hf O O O O Hf Hf Hf Hf Hf O O O O Hf Hf O O O Hf O Hf O O O Hf Hf O O Hf O O Hf O Hf O O O Hf Hf O O O O O O Hf O O O O O O O O O O O Mg O O O O O O V V Mg", "tags": "01101110110101000101001000100111001000011100110111111101000100000100111121112212122111121122111111222112222212221121222222121221111122122212111111111111111", "positions_angstrom": [[2.528, 2.356, 7.868], [2.657, 8.828, 14.697], [9.505, 0.179, 10.837], [9.384, 2.866, 5.595], [2.528, 2.456, 12.422], [0.816, 4.444, 11.945], [10.303, 10.365, 13.456], [5.701, 1.542, 8.253], [4.137, 2.191, 10.34], [1.778, 7.832, 10.048], [9.777, 0.232, 5.865], [0.94, 6.682, 10.81], [1.121, 2.605, 8.642], [9.508, 0.726, 12.363], [4.651, 5.591, 5.325], [5.046, 5.304, 8.48], [5.757, 1.38, 6.64], [9.92, 9.485, 9.847], [10.267, 6.33, 7.681], [7.915, 0.962, 12.696], [6.161, 8.542, 7.983], [0.676, 4.146, 8.485], [5.163, 5.48, 17.005], [8.3, 8.687, 6.313], [2.06, 7.514, 8.466], [2.782, 2.344, 6.249], [3.32, 0.004, 11.582], [6.246, 7.569, 5.54], [6.214, 5.723, 7.448], [9.22, 8.131, 10.306], [1.015, 9.264, 10.011], [0.286, 5.986, 12.14], [2.756, 3.814, 5.561], [6.211, 10.37, 6.166], [6.75, 1.983, 10.531], [10.495, 1.789, 7.8], [9.468, 9.701, 8.319], [2.093, 6.323, 6.156], [4.251, 1.66, 6.027], [3.071, 7.992, 11.0], [1.223, 2.3, 10.212], [7.025, 7.026, 10.267], [6.706, 8.83, 6.486], [8.045, 3.649, 6.182], [4.127, 9.094, 11.481], [6.961, 4.753, 15.14], [3.29, 5.213, 6.144], [3.311, 6.231, 14.169], [0.767, 3.336, 15.208], [4.756, 6.666, 9.304], [3.781, 1.534, 11.76], [5.586, 4.046, 9.322], [5.333, 9.058, 10.397], [9.16, 6.252, 12.079], [1.117, 7.121, 7.195], [6.73, 1.898, 12.135], [1.428, 1.684, 5.6], [7.371, 4.934, 5.353], [9.78, 4.975, 8.447], [1.044, 2.884, 11.709], [6.162, 5.963, 5.842], [6.855, 2.518, 6.205], [9.676, 9.382, 6.749], [8.59, 4.231, 7.622], [10.389, 1.69, 6.169], [5.876, 7.845, 9.441], [3.717, 4.89, 7.674], [0.492, 8.458, 6.503], [4.704, 7.036, 16.931], [9.055, 5.41, 9.791], [5.541, 2.455, 9.556], [8.566, 6.71, 10.627], [3.544, 9.097, 22.675], [4.152, 3.764, 18.05], [0.318, 8.564, 15.76], [6.852, 3.417, 12.709], [1.795, 2.697, 22.244], [1.796, 7.946, 22.242], [10.423, 4.097, 16.885], [7.047, 6.656, 22.611], [1.239, 0.352, 16.725], [3.544, 5.282, 21.144], [5.296, 7.945, 22.243], [4.433, 3.701, 14.413], [0.128, 0.26, 19.034], [3.407, 10.36, 18.934], [0.094, 5.381, 18.954], [0.049, 0.032, 21.144], [5.422, 0.023, 16.56], [1.243, 5.666, 16.642], [0.043, 3.847, 22.668], [5.294, 9.412, 20.855], [1.677, 7.09, 15.202], [5.231, 9.804, 18.446], [7.168, 4.645, 17.213], [2.646, 2.828, 14.843], [8.982, 6.785, 18.572], [7.308, 5.565, 18.946], [0.046, 6.658, 22.611], [3.547, 1.407, 22.617], [1.796, 4.161, 20.853], [7.034, 1.319, 16.947], [1.236, 10.194, 14.862], [8.798, 9.416, 20.851], [1.798, 1.434, 20.663], [8.799, 6.687, 20.657], [8.795, 2.695, 22.237], [0.046, 9.099, 22.668], [1.953, 1.381, 18.489], [7.043, 3.845, 22.664], [5.292, 1.433, 20.657], [7.047, 1.406, 22.608], [10.056, 9.542, 17.46], [1.756, 6.52, 18.512], [5.295, 6.684, 20.659], [6.599, 2.115, 15.07], [5.294, 2.696, 22.238], [8.795, 4.164, 20.849], [8.801, 1.436, 20.655], [0.045, 5.281, 21.142], [1.798, 6.683, 20.659], [7.046, 0.029, 21.142], [0.518, 2.795, 18.235], [3.546, 3.848, 22.67], [8.827, 0.55, 16.875], [7.044, 5.281, 21.142], [3.546, 0.03, 21.148], [0.345, 7.948, 18.525], [3.344, 5.355, 18.996], [5.981, 3.0, 17.673], [3.41, 2.532, 19.243], [2.922, 0.905, 14.565], [1.798, 9.41, 20.851], [8.797, 7.948, 22.239], [8.492, 3.068, 17.351], [3.545, 6.656, 22.614], [0.046, 1.406, 22.614], [5.293, 4.162, 20.848], [4.695, 8.774, 12.985], [7.046, 9.097, 22.668], [8.419, 8.446, 17.775], [10.282, 2.161, 12.372], [5.4, 7.913, 18.068], [3.082, 7.302, 16.993], [0.744, 6.543, 13.563], [4.343, 9.937, 14.91], [6.884, 0.348, 18.824], [5.227, 7.684, 15.477], [2.988, 2.783, 16.765], [5.738, 6.168, 13.121], [5.197, 1.426, 12.605], [8.956, 5.604, 16.866], [6.151, 3.563, 14.318], [4.71, 7.124, 13.852], [9.352, 1.822, 18.752]]}, "structure_after_r2SCAN": {"cell_angstrom": [10.5, 10.5, 28.0], "elements": "O O O O O O O O O Si O O Si Si O Si Si Si O O O O O O O Si O O O O O Si O O O O O O O O O O Si Si Si O Si O O O Si O O O Si Si O O Si Si Si O Si O Si Si O O Si O Si Si O Hf O O Hf Hf Hf O O Hf Hf O O O O Hf O O O O Hf Hf Hf Hf Hf O O O O Hf Hf O O O Hf O Hf O O O Hf Hf O O Hf O O Hf O Hf O O O Hf Hf O O O O O O Hf O O O O O O O O O O O Mg O O O O O O V V Mg", "tags": "01101110110101000101001000100111001000011100110111111101000100000100111121112212122111121122111111222112222212221121222222121221111122122212111111111111111", "positions_angstrom": [[2.528, 2.356, 7.868], [2.626, 8.762, 14.756], [9.494, 0.168, 10.835], [9.384, 2.866, 5.595], [2.521, 2.42, 12.415], [0.816, 4.423, 11.928], [10.305, 10.346, 13.448], [5.701, 1.542, 8.253], [4.14, 2.179, 10.34], [1.771, 7.82, 10.053], [9.777, 0.232, 5.865], [0.934, 6.669, 10.812], [1.121, 2.605, 8.642], [9.504, 0.711, 12.367], [4.651, 5.591, 5.325], [5.046, 5.304, 8.48], [5.757, 1.38, 6.64], [9.913, 9.476, 9.852], [10.267, 6.33, 7.681], [7.911, 0.931, 12.697], [6.161, 8.542, 7.983], [0.676, 4.146, 8.485], [5.124, 5.4, 17.04], [8.3, 8.687, 6.313], [2.06, 7.514, 8.466], [2.782, 2.344, 6.249], [3.323, -0.014, 11.566], [6.246, 7.569, 5.54], [6.214, 5.723, 7.448], [9.214, 8.116, 10.294], [1.006, 9.25, 10.015], [0.282, 5.96, 12.141], [2.756, 3.814, 5.561], [6.211, 10.37, 6.166], [6.755, 1.985, 10.534], [10.495, 1.789, 7.8], [9.468, 9.701, 8.319], [2.093, 6.323, 6.156], [4.251, 1.66, 6.027], [3.068, 7.976, 10.994], [1.219, 2.288, 10.206], [7.024, 7.014, 10.262], [6.706, 8.83, 6.486], [8.045, 3.649, 6.182], [4.122, 9.072, 11.498], [6.914, 4.702, 15.17], [3.29, 5.213, 6.144], [3.264, 6.164, 14.225], [0.746, 3.262, 15.252], [4.756, 6.666, 9.299], [3.78, 1.515, 11.759], [5.582, 4.042, 9.316], [5.334, 9.042, 10.415], [9.157, 6.235, 12.074], [1.117, 7.121, 7.195], [6.729, 1.876, 12.141], [1.428, 1.684, 5.6], [7.371, 4.934, 5.353], [9.78, 4.975, 8.447], [1.046, 2.861, 11.711], [6.162, 5.963, 5.842], [6.855, 2.518, 6.205], [9.676, 9.382, 6.749], [8.59, 4.231, 7.622], [10.389, 1.69, 6.169], [5.878, 7.843, 9.447], [3.717, 4.89, 7.674], [0.492, 8.458, 6.503], [4.662, 6.954, 16.958], [9.05, 5.402, 9.786], [5.542, 2.45, 9.564], [8.564, 6.697, 10.63], [3.503, 9.009, 22.712], [4.144, 3.675, 18.137], [0.259, 8.508, 15.759], [6.855, 3.38, 12.741], [1.754, 2.608, 22.282], [1.755, 7.857, 22.28], [10.372, 4.017, 16.929], [7.006, 6.568, 22.649], [1.219, 0.28, 16.754], [3.503, 5.193, 21.182], [5.254, 7.856, 22.281], [4.401, 3.634, 14.412], [0.094, 0.165, 19.066], [3.368, 10.276, 18.964], [0.057, 5.287, 18.98], [0.008, -0.057, 21.181], [5.368, -0.048, 16.616], [1.185, 5.598, 16.662], [0.002, 3.759, 22.706], [5.253, 9.323, 20.893], [1.62, 7.025, 15.248], [5.195, 9.723, 18.508], [7.13, 4.576, 17.245], [2.628, 2.769, 14.906], [8.944, 6.699, 18.615], [7.265, 5.479, 18.98], [0.005, 6.569, 22.648], [3.506, 1.319, 22.655], [1.755, 4.072, 20.89], [6.987, 1.245, 16.998], [1.21, 10.135, 14.899], [8.757, 9.327, 20.889], [1.756, 1.346, 20.7], [8.758, 6.598, 20.694], [8.754, 2.606, 22.275], [0.005, 9.01, 22.706], [1.919, 1.292, 18.539], [7.002, 3.757, 22.702], [5.251, 1.344, 20.694], [7.006, 1.317, 22.646], [10.013, 9.451, 17.492], [1.716, 6.426, 18.551], [5.254, 6.595, 20.697], [6.555, 2.054, 15.108], [5.253, 2.607, 22.276], [8.754, 4.076, 20.887], [8.76, 1.347, 20.693], [0.004, 5.192, 21.18], [1.757, 6.594, 20.697], [7.005, -0.059, 21.18], [0.485, 2.702, 18.253], [3.504, 3.76, 22.708], [8.79, 0.484, 16.948], [7.003, 5.192, 21.18], [3.504, -0.058, 21.186], [0.315, 7.859, 18.536], [3.3, 5.269, 19.032], [5.97, 2.92, 17.742], [3.367, 2.444, 19.298], [2.886, 0.85, 14.586], [1.757, 9.321, 20.888], [8.756, 7.859, 22.277], [8.464, 3.0, 17.371], [3.504, 6.568, 22.652], [0.005, 1.318, 22.652], [5.252, 4.074, 20.886], [4.646, 8.726, 13.005], [7.005, 9.008, 22.706], [8.378, 8.369, 17.836], [10.269, 2.15, 12.356], [5.341, 7.84, 18.099], [3.04, 7.202, 17.017], [0.731, 6.5, 13.568], [4.3, 9.87, 14.972], [6.842, 0.28, 18.859], [5.186, 7.6, 15.506], [3.007, 2.73, 16.804], [5.659, 6.098, 13.129], [5.196, 1.402, 12.597], [8.91, 5.538, 16.904], [6.122, 3.505, 14.344], [4.651, 7.061, 13.879], [9.316, 1.719, 18.771]]}, "run_times": ["melt and quench of 2 cells with the learned potential PET-MAD, 64 runs (155 atoms): 1,816 to 5,618 s each on 4 vCPUs (AMD EPYC, Intel Xeon).", "r²SCAN relaxation, 128 runs (155 atoms): 90 to 798 s each on 16 vCPUs (AMD EPYC, Intel Xeon).", "HSE06 single point, 4 runs (155 atoms): 434 to 780 s each on 16 vCPUs (AMD EPYC)."]}